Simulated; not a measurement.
{"formula": "BaB2Se4", "space_group": "Cc", "property": "point defect", "of": {"defect": "Si on B's site", "site": ["B", "4a", 0.0821, 0.4798, 0.9101]}, "method": {"name": "DD-RSH-CAM supercell at one k-point, with the atoms held where r²SCAN+rVV10 left them after a search in PBEsol, and corrected for its size", "program": "VASP 6.6.1, with our DFT code for the band gap and the permittivities, and pydefect 0.10.1 for the correction", "known_error": "Seventeen donors' levels were 0.19 eV from measured ones on average, but the six deeper than 0.1 eV were 0.4 off and the worst 1.7."}, "notes": ["Charges from +1 to −1 were calculated, in a supercell of 56 atoms whose images lie 11.7 Å apart. There, at one mean-value k-point, away from Γ, VASP relaxed 13 defect structures with PBEsol, and then, with r²SCAN+rVV10, the best at each charge that the defect held. A relaxation stops, often at its first step in the second functional, once it is predicted to gain under 4 meV more in the first or 8 meV in the second, and that gain is counted. One that runs out of steps may have up to 50 meV left. The size correction (after Kumagai and Oba) uses a static permittivity of 9.0 to 10.7 by axis. Of two sites it is on the one that is lowest at a charge of +1, by 0.17 eV in PBEsol. Its other charges were started only there, and on another site its levels may differ.", "Only the nearest neighbours are listed, so longer bonds may be left out.", "The remaining notes are on the crystal's structure and ground state.", "The gap in r²SCAN+rVV10 is typically 20 to 30% too narrow, by our tests."], "caution": "Some of these results are doubtful; see the notes after them.", "structure": {"cell": {"a": 6.927, "b": 16.517, "c": 6.38, "beta": 112.34}, "sites": [["Ba", "4a", 0, 0.1556, 0], ["B", "4a", 0.0821, 0.4798, 0.9101], ["B", "4a", 0.3109, 0.1352, 0.588], ["Se", "4a", 0.105, 0.2191, 0.5301], ["Se", "4a", 0.2712, 0.4854, 0.7311], ["Se", "4a", 0.3088, 0.0475, 0.7906], ["Se", "4a", 0.4904, 0.1399, 0.4133]], "relaxed_in": "r²SCAN+rVV10", "starting_structure": "a guess, made by putting other elements into another crystal's structure, and relaxing or resizing it with learned potentials"}, "values": {"host_band_gap_eV": 3.44, "stable_charges": null, "transition_levels": [{"charges": "+1/-1", "above_valence_band_eV": null, "below_conduction_band_eV": null}]}, "ground_state": {"method": "r²SCAN+rVV10", "program": "our DFT code", "energy_above_hull_meV_per_atom": 0, "magnetic_order": "none"}, "notes_on_the_results": {"notes": ["VASP then ran DD-RSH-CAM on two of the defect's structures and on the perfect cell, with the atoms held. Those are the states that were stable in r²SCAN or might become so, and the hybrid hasn't tested any other charge. The valence-band top is the perfect cell's highest level, moved by r²SCAN's step from its k-point to the true top, and the gap of 3.4 eV is DD-RSH-CAM's by our DFT code. DD-RSH-CAM's share of exact exchange falls from 100% at short range to 18% at long range, which is the inverse of the crystal's electronic permittivity, and is half way between at 0.4 Å.", "As the Fermi level rises through the gap, the defect's charge seems to go from +1 to −1. (+1/−1) isn't settled: at a charge of 0, the search for a trapped electron found only one that has at most a quarter of its orbital on any one atom, and whose depth this method can't give. Such a carrier can still be a small polaron that one atom shares with its neighbours. By r²SCAN or r²SCAN+rVV10, with the self-interaction taken out, most that we examined had over two thirds of their orbital on seven atoms. Whatever that state's energy, the charges +1 and −1 cross 2.84 eV above the valence-band top and 0.60 eV below the conduction-band bottom, so the donor level is at least that deep. The charge of −1 may not be stable at all, since the state at a charge of 0 may lie lower.", "Counting from the valence-band top, the study from r²SCAN+rVV10's energies, in HSE06's gap of 2.9 eV, has (+1/−1) unsettled at 2.41 eV. Not all of that study's levels are settled.", "At a charge of +1, it has 4 Se at 2.23 to 2.27 Å, where B had 4 Se at 2.04 to 2.08 Å. At a charge of −1, it has 4 Se at 2.39 to 2.86 Å, where B had 4 Se at 2.04 to 2.08 Å, and lies 0.3 Å off the site, and one Se atom has moved 1.0 Å away from the defect's site."]}, "run_times": {"this_property": ["Our DFT code, r²SCAN DFPT permittivity and Born charges with their ground state (14 atoms, 48 k-points, further k-points of its own for the field's response): 35 s on 16 vCPUs (AMD EPYC).", "Our DFT code, RPA@r²SCAN dielectric matrix at one q-point with its ground state (14 atoms, 3 k-points, 1,408 empty bands, 150 eV screening cutoff): 54 s on 16 vCPUs (AMD EPYC).", "Our DFT code, DD-RSH-CAM single point (14 atoms, 32 k-points): 2.8 min on 16 vCPUs (AMD EPYC).", "Our DFT code, DD-RSH-CAM's screened stand-in single point with band energies (14 atoms, 32 k-points, bands at 3 k-points): 3.5 min on 16 vCPUs (AMD EPYC).", "Our DFT code, r²SCAN single point, 2 runs (14 atoms): 16 s (32 k-points) and 33 s (120 k-points) on 4 vCPUs (AMD EPYC).", "Our DFT code, r²SCAN single point with band energies (14 atoms, 32 k-points, bands at 80 k-points): 21 s on 16 vCPUs (AMD EPYC).", "Our DFT code, r²SCAN single point with band energies, 2 runs (14 atoms, 32 k-points): 22 s (bands at 15 k-points) and 26 s (bands at 25 k-points) on 4 vCPUs (AMD EPYC).", "Our DFT code, HSE06 single point with band energies (14 atoms, 32 k-points, bands at 3 k-points): 2.9 min on 16 vCPUs (AMD EPYC).", "Our DFT code, r²SCAN single point with band energies (14 atoms, 60 k-points, bands at 4 k-points): 22 s on 4 vCPUs (AMD EPYC).", "Our DFT code, r²SCAN DFPT Γ-point phonons, permittivity and Born charges with their ground state (14 atoms, 48 k-points, further k-points of its own for the field's response): 75 s on 16 vCPUs (AMD EPYC).", "pydefect, finite-size charge corrections, 22 runs: 2 to 3 s each on 4 vCPUs, summing to 51 s.", "Its runs, timed or not, include those on the perfect crystal, and the semilocal search for the defect's structures."]}}